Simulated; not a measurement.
{"formula": "PbMnO3", "space_group": "C2/c", "property": "altermagnetism and spin splitting", "method": {"name": "r²SCAN+U (U = 1.7 eV on Mn)", "program": "dft", "known_error": "Its classing of a given order agreed with a second analysis for all 137 antiferromagnets in our tests, and r²SCAN overstated the largest splitting by 40% in the one metal that we set against photoemission (Yang et al., arXiv:2405.12575)."}, "notes": ["In the calculated order, spins are opposed in all of the Mn2–Mn2 pairs at 2.54 Å. An element's sites are numbered as they come in the structure. The real crystal's pattern can be another.", "The remaining notes are on the crystal's structure and ground state.", "A real form can lie above another if it is made at high pressure or temperature. DFT can also misrank two forms, as r²SCAN puts rutile above anatase, and hcp Co above bcc.", "In our tests on oxides, the gap in r²SCAN with a U missed measured ones by 0.5 eV on average, and was about as often too wide as too narrow.", "r²SCAN+U can choose the wrong magnetic order, or give one to a crystal that really has none."], "caution": "The crystal's structure or ground state is in some doubt; see the notes after the results.", "structure": {"cell": {"a": 5.488, "b": 9.525, "c": 13.564, "beta": 91.44}, "sites": [["Pb", "4e", 0, 0.0049, 0.25], ["Pb", "8f", -0.0005, 0.3313, 0.5853], ["Mn", "4a", 0, 0, 0], ["Mn", "8f", 0.0121, 0.3368, 0.1566], ["O", "4e", 0, 0.4842, 0.25], ["O", "8f", 0.0361, 0.17, 0.0761], ["O", "8f", 0.2109, 0.0806, 0.9064], ["O", "8f", 0.2171, 0.4231, 0.4333], ["O", "8f", 0.2215, 0.2632, 0.2584]], "relaxed_in": "r²SCAN+U (U = 1.7 eV on Mn)", "starting_structure": "a calculated one from the Materials Project"}, "values": {"is_altermagnet": true, "largest_spin_moment_within_a_sphere_μB": 2.56, "wave_type": "d", "mean_splitting_in_the_top_1_eV_of_filled_states_eV": 0.031, "mean_splitting_in_the_bottom_1_eV_of_empty_states_eV": 0.042, "largest_splitting_in_those_filled_states_eV": 0.218, "is_clearly_below_other_sorts_of_order": true, "best_other_order_less_best_altermagnet_meV_per_magnetic_atom": 1.4}, "ground_state": {"method": "r²SCAN+U", "program": "dft", "energy_above_hull_meV_per_atom": 91, "magnetic_order": "antiferromagnetic"}, "notes_on_the_results": {"notes": ["It is an altermagnet, of d-wave type. No translation or inversion takes one spin's atoms to the other's, but a twofold rotation does. So the two spins' bands are split, with a sign that changes across two surfaces through Γ. Of the orders that were searched, the best that isn't an altermagnet lies 1.4 meV per Mn higher. That compares the best order of each sort on the structure and k-points of the search's rougher runs, and so leaves out what each gains by relaxing. An order that alternates from cell to cell is no altermagnet. For each of the 5 distinct ways to double the cell, the one that is most like this order was also run, with no atom moved from this order's own relaxed structure. The lowest of those, which alternates across the (110) planes, lies 4.8 meV per Mn higher. The energy that is given for the best other order counts the lowest of the doubled cells too.", "The splittings leave out spin–orbit coupling, and are between each band and the same band of the other spin at its k-point. A mean splitting is over a mesh of 251 k-points that is skewed to keep off the planes where symmetry allows no splitting. The largest splitting found in the top 1 eV of the filled states is 0.22 eV, between −0.41 and −0.20 eV from the valence top, at the zone-boundary point k = (0.5, 0.5, −0.5). Bands are paired in order of energy, which understates a splitting where they cross. Here k is in the reciprocal axes of the conventional cell.", "The remaining notes are on the crystal's structure and ground state.", "The crystal lies 91 meV per atom above another structure of this formula, one from Alexandria in space group R-3.", "In rougher runs, whose k-points may differ, another magnetic order lies only 1.4 meV per Mn above the one that is given, and has a gap in r²SCAN+U that is about 0.3 eV narrower."]}, "run_times": {"this_property": ["r²SCAN+U single point with band energies (30 atoms, 120 k-points, bands at 125 k-points, spin-polarised): 93 s on 16 vCPUs (AMD EPYC).", "r²SCAN+U single point, 6 runs (spin-polarised): from 29 s (30 atoms, 72 k-points) to 1.8 min (60 atoms, 36 k-points) on 16 vCPUs (AMD EPYC), summing to 6.7 min.", "Together these used 2.2 vCPU-hours."]}}